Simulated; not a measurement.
{"formula": "CaGeIrO5", "space_group": "C2/c", "property": "phonon spectrum", "method": {"name": "harmonic phonons by finite displacements in r²SCAN", "program": "Our DFT code for the forces and phonopy 4.13 for the interpolation, with our own scripts for the force constants and sums", "known_error": "In our tests of r²SCAN, 11 of 136 crystals with a measured structure had an imaginary mode, and in 7 crystals whose lowest mode was at 20i to 73i cm⁻¹, VASP's lay within 9 cm⁻¹ of it."}, "notes": ["The zone's boundary is listed only where a wave doubles the cell.", "A negative frequency is an imaginary one.", "Wavevectors q are in the reciprocal axes of the conventional cell. After ≡ comes the shortest equivalent one.", "The values leave out spin–orbit coupling.", "The remaining notes are on the crystal's structure and ground state.", "The ground state's two gaps alone don't show whether spin–orbit coupling has inverted the bands.", "With spin–orbit coupling a gap in r²SCAN is usually too narrow, unless the bands are inverted, so it needn't be nearer the real one than the gap without.", "r²SCAN can choose the wrong magnetic order, or give one to a crystal that really has none."], "caution": "Some of these results are doubtful; see the notes after them.", "values": {"has_imaginary_modes": null, "highest_frequency_cm-1": 816, "optical_frequencies_at_gamma_cm-1": [52, 97, 111, 125, 141, 152, 171, 184, 190, 211, 218, 239, 242, 250, 251, 260, 268, 271, 282, 290, 293, 336, 355, 367, 367, 408, 428, 432, 439, 475, 478, 496, 501, 502, 556, 696, 714, 729, 730, 753, 756, 769, 784, 792, 809], "frequencies_at_zone_boundary_cm-1": {"q = (1, 0, 0) ≡ (0, 1, 0)": [50, 79, 83, 109, 125, 126, 139, 147, 148, 160, 189, 193, 210, 213, 215, 229, 240, 240, 266, 268, 270, 294, 294, 299, 324, 332, 355, 371, 424, 427, 431, 434, 458, 475, 483, 500, 508, 580, 694, 714, 737, 738, 754, 762, 770, 778, 789, 804], "q = (1/2, 1/2, 0)": [59, 71, 92, 95, 111, 128, 139, 144, 150, 175, 186, 196, 198, 201, 206, 228, 243, 253, 259, 262, 286, 290, 293, 307, 336, 337, 358, 365, 392, 414, 440, 461, 466, 480, 485, 505, 506, 576, 693, 720, 726, 738, 748, 755, 767, 789, 795, 809], "q = (0, 0, 1/2)": [68, 68, 81, 81, 104, 104, 133, 133, 178, 178, 193, 193, 203, 203, 212, 212, 257, 257, 267, 267, 284, 284, 299, 299, 331, 331, 349, 349, 427, 427, 433, 433, 483, 483, 496, 496, 549, 549, 712, 712, 740, 740, 765, 765, 780, 780, 801, 801], "q = (1/2, 1/2, 1/2)": [69, 93, 99, 103, 122, 131, 139, 148, 168, 175, 179, 180, 190, 205, 224, 229, 239, 251, 259, 260, 282, 285, 304, 310, 316, 325, 341, 357, 396, 407, 442, 462, 477, 487, 490, 498, 542, 565, 710, 714, 744, 744, 761, 762, 770, 790, 804, 804], "q = (1, 0, 1/2) ≡ (0, 1, 1/2)": [92, 92, 110, 110, 131, 131, 145, 145, 158, 158, 181, 181, 203, 203, 222, 222, 255, 255, 267, 267, 278, 278, 292, 292, 309, 309, 362, 362, 422, 422, 439, 439, 470, 470, 492, 492, 553, 553, 711, 711, 752, 752, 760, 760, 774, 774, 801, 801]}, "dispersion_cm-1": {"(ζ, 0, 0)": {"ζ = 0": [0, 0, 0, 52, 97, 111, 125, 141, 152, 171, 184, 190, 211, 218, 239, 242, 250, 251, 260, 268, 271, 282, 290, 293, 336, 355, 367, 367, 408, 429, 432, 439, 475, 478, 496, 501, 502, 556, 696, 714, 729, 730, 753, 756, 769, 784, 792, 809], "ζ = 1/2*": [61, 63, 87, 94, 106, 125, 128, 159, 162, 169, 187, 193, 210, 215, 220, 225, 234, 235, 260, 267, 273, 292, 294, 301, 338, 345, 351, 366, 400, 408, 448, 455, 471, 476, 488, 489, 522, 573, 696, 718, 724, 742, 743, 759, 769, 785, 789, 816], "ζ = 1": [50, 79, 83, 109, 125, 126, 139, 147, 148, 160, 189, 193, 210, 213, 215, 229, 240, 240, 266, 268, 270, 294, 294, 299, 324, 332, 355, 371, 424, 427, 431, 434, 458, 475, 483, 500, 508, 580, 694, 714, 737, 738, 754, 762, 770, 778, 789, 804]}, "(0, ζ, 0)": {"ζ = 0": [0, 0, 0, 52, 97, 111, 125, 141, 152, 171, 184, 190, 211, 218, 239, 242, 250, 251, 260, 268, 271, 282, 290, 293, 336, 355, 367, 367, 408, 429, 432, 439, 475, 478, 496, 501, 502, 556, 696, 714, 729, 730, 753, 756, 769, 784, 792, 809], "ζ = 1/3": [-16, 35, 69, 78, 93, 116, 134, 138, 149, 173, 177, 192, 217, 219, 222, 234, 245, 246, 261, 265, 278, 289, 290, 311, 327, 355, 357, 371, 409, 428, 434, 438, 464, 482, 489, 499, 507, 566, 697, 713, 729, 740, 750, 761, 763, 787, 788, 808], "ζ = 1/2*": [-1, 62, 76, 89, 113, 124, 135, 140, 150, 169, 173, 190, 205, 221, 225, 234, 241, 241, 260, 265, 276, 290, 296, 318, 321, 342, 353, 372, 413, 426, 436, 438, 465, 480, 486, 495, 511, 570, 698, 712, 728, 742, 747, 758, 770, 782, 785, 814], "ζ = 1": [50, 79, 83, 109, 125, 126, 139, 147, 148, 160, 189, 193, 210, 213, 215, 229, 240, 240, 266, 268, 270, 294, 294, 299, 324, 332, 355, 371, 424, 427, 431, 434, 458, 475, 483, 500, 508, 580, 694, 714, 737, 738, 754, 762, 770, 778, 789, 804]}, "(0, 0, ζ)": {"ζ = 0": [0, 0, 0, 52, 97, 111, 125, 141, 152, 171, 184, 190, 211, 218, 239, 242, 250, 251, 260, 268, 271, 282, 290, 293, 336, 355, 367, 367, 408, 429, 432, 439, 475, 478, 496, 501, 502, 556, 696, 714, 729, 730, 753, 756, 769, 784, 792, 809], "ζ = 1/4*": [30, 44, 69, 73, 106, 107, 116, 135, 170, 173, 188, 190, 204, 209, 228, 230, 253, 261, 263, 266, 276, 279, 292, 304, 335, 349, 350, 359, 410, 432, 433, 439, 478, 485, 496, 497, 520, 558, 701, 723, 728, 735, 758, 761, 772, 787, 792, 807], "ζ = 1/2": [68, 68, 81, 81, 104, 104, 133, 133, 178, 178, 193, 193, 203, 203, 212, 212, 257, 257, 267, 267, 284, 284, 299, 299, 331, 331, 349, 349, 427, 427, 433, 433, 483, 483, 496, 496, 549, 549, 712, 712, 740, 740, 765, 765, 780, 780, 801, 801]}}, "density_of_states": {"bin_width_cm-1": 50, "percent_of_modes": [1, 7, 9, 11, 10, 11, 7, 4, 6, 9, 2, 2, 0, 1, 8, 9, 2], "percent_imaginary": "<0.1"}, "mean_frequency_cm-1": null, "zero_point_energy_meV_per_atom": null, "vibrational_entropy_J_per_K_mol_atoms": null, "isochoric_heat_capacity_J_per_K_mol_atoms": null}, "structure": {"cell": {"a": 6.693, "b": 9.03, "c": 7.065, "beta": 114.79}, "sites": [["Ca", "4e", 0, 0.3369, 0.25], ["Ge", "4e", 0, 0.6877, 0.25], ["Ir", "4a", 0, 0, 0], ["O", "4e", 0, 0.0818, 0.25], ["O", "8f", 0.115, 0.2093, 0.6105], ["O", "8f", 0.1845, 0.438, 0.9307]], "relaxed_in": "r²SCAN", "starting_structure": "a calculated one from the Alexandria database"}, "ground_state": {"method": "r²SCAN", "program": "our DFT code", "energy_above_hull_meV_per_atom": 50, "magnetic_order": "antiferromagnetic"}, "notes_on_the_results": {"notes": ["The force constants are from frozen waves at 6 distinct wavevectors, on a superlattice that is at least 11 Å across. One more wave was calculated, where the interpolation was imaginary.", "With so small a gap the electrons are smeared by 0.15 eV, as a metal's are, which can put some of them across it.", "The band gap in r²SCAN is too small for Born charges, so the LO–TO splitting is left out near Γ, and the top of each band of modes may be too low. So may the highest frequency, and any gap between the bands may be too wide or not be real.", "It isn't settled whether any mode is imaginary. The lowest calculated mode is 16i cm⁻¹ at q = (0, 1/3, 0). That mode's stiffness is within the calculation's noise of zero. It has 33% of its kinetic energy on Ir, 29% on Ca, 23% on O and 15% on Ge, and moves the atoms mostly along c. Ca moves furthest.", "The sums over the modes don't count as values, since they need every mode to be real, which is in doubt. With every imaginary mode taken as a real one of the same size, the sums over the zone give a mean frequency of 381 cm⁻¹, a zero-point energy of 70.8 meV per atom, and at 298 K an entropy of 19.0 and a heat capacity of 18.5 J/(K·mol of atoms). The lowest gap in the spectrum runs from 372 to 390 cm⁻¹.", "The forces are those of its calculated antiferromagnetic order at 0 K.", "The dispersion's lines are in the reciprocal axes of the conventional cell, and run from Γ up to the wave that doubles the primitive cell. A point with * is interpolated, which is least sure for the lowest branches, and can make a real mode imaginary. A mode with * that lies below the lowest calculated one may be the interpolation's own error. Here the interpolation may well make the lowest modes too soft. Without the LO–TO splitting, its longitudinal modes may be too low at ζ = 0, and any interpolated point is less sure.", "The remaining notes are on the crystal's structure and ground state.", "In r²SCAN, a gap as narrow as this crystal's is often half the real one, or less.", "Spin–orbit coupling takes the ground state's largest spin moment from 0.21 to 0.11 μB."]}, "run_times": {"this_property": ["Our DFT code, r²SCAN single point, 137 runs (spin-polarised): from 39 s (16 atoms, 240 k-points) to 13 min (96 atoms, 40 k-points) on 16 vCPUs (Intel Xeon), summing to 6.0 h.", "phonopy, phonon spectrum and thermal properties from given force constants (16 atoms): 3 s on 4 vCPUs (Intel Xeon).", "phonopy, phonon density of states from given force constants (16 atoms): 3 s on 4 vCPUs (Intel Xeon).", "phonopy, phonon dispersion from given force constants (16 atoms): 1 s on 4 vCPUs (Intel Xeon).", "Together these used 96 vCPU-hours."]}}